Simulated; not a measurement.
{"formula": "Ga7Se10", "space_group": "R32", "property": "refractive index and optical absorption", "method": {"name": "r²SCAN+rVV10 by independent particles, moved to HSE06's gap, without excitons, local fields, phonons or spin–orbit coupling", "program": "dft", "known_error": "In our tests on 54 crystals with direct gaps over 1.2 eV, it missed the refractive index measured below the gap by 3% on average, while Abbe numbers were about a quarter too high, and absorption near the edge was often only half the measured."}, "notes": ["The onsets share the error of HSE06's gap. In our tests on 150 semiconductors to which it gave 1 to 4 eV, HSE06 missed the measured gap by 0.3 eV on average, and was up to about 1 eV too narrow in ionic ones.", "The remaining notes are on the crystal's structure and ground state.", "The gap in r²SCAN+rVV10 is typically 20 to 30% too narrow, by our tests."], "values": {"refractive_index_at_long_wavelengths": 2.59, "electronic_permittivity": 6.69, "refractive_index_at_589_nm": 2.78, "refractive_index_at_589_nm_by_polarisation": {"across c": 2.76, "along c": 2.81}, "birefringence_at_long_wavelengths": 0.02, "birefringence_at_589_nm": 0.042, "abbe_number": null, "onset_of_direct_absorption_at_1_per_μm_eV": 2.67, "onset_above_band_gap_eV": 0.11, "onset_of_direct_absorption_at_10_per_μm_eV": 3.46, "direct_absorption_at_589_nm_per_μm": 0, "efficiency_of_an_ideal_solar_cell_0.5_μm_thick_by_direct_absorption_percent": 9.0}, "structure": {"cell": {"a": 13.298, "c": 16.694}, "sites": [["Ga", "6c", 0, 0, 0.0733], ["Ga", "18f", 0.0047, 0.4179, 0.7494], ["Ga", "18f", 0.0794, 0.1938, 0.2713], ["Se", "6c", 0, 0, 0.3306], ["Se", "9d", 0.5861, 0, 0], ["Se", "9e", 0.1749, 0, 0.5], ["Se", "18f", 0.0311, 0.465, 0.393], ["Se", "18f", 0.0557, 0.8648, 0.1311]], "relaxed_in": "r²SCAN+rVV10", "starting_structure": "a guess, made by putting other elements into another crystal's structure, and relaxing or resizing it with learned potentials"}, "ground_state": {"method": "r²SCAN+rVV10", "program": "dft", "energy_above_hull_meV_per_atom": 3, "magnetic_order": "none"}, "notes_on_the_results": {"notes": ["Every transition is moved up by 0.54 eV, which makes the least direct gap 2.59 eV, as in HSE06. The band gap in HSE06 is 2.56 eV, and without phonons nothing is absorbed between the two.", "The transition across r²SCAN+rVV10's least direct gap, at Γ, is weak: its Kane energy 2|p|²/m is 0.77 eV, as a mean over polarisations (0.00 across c and 2.3 along c). The first transition at that point whose mean Kane energy is 1 eV or more lies 0.23 eV higher.", "The polarisations' onsets lie close together: their spread, from where one reaches 1 per μm to where all do, is 0.06 eV.", "Up to 10 eV, the mean ε₂, smoothed, has a peak of 11 at 5.2 eV.", "The mean index rises by 0.1985 from 656 to 486 nm, for an Abbe number of 9.0, which doesn't count, since the crystal absorbs at or near those wavelengths.", "Sunlight (AM1.5G) offers 5.6 mA/cm² above the band gap of 2.56 eV, of which a film 500 nm thick on a mirror, with no reflection at its front, absorbs 4.3. With only the radiative loss of a perfect absorber with that gap, a film's efficiency would be 9.0%."]}, "run_times": {"this_property": ["HSE06 single point with band energies (34 atoms, 2×2×2 k-mesh, bands at 3 k-points): 1.8 min on 32 vCPUs (AMD EPYC).", "r²SCAN+rVV10 single point with independent-particle optics, 2 runs (34 atoms, 3×3×3 k-mesh): 59 s (1 k-point for the optics, 59 empty bands) and 22 min (154 empty bands) on 16 vCPUs (AMD EPYC).", "Together these used 7.0 vCPU-hours."]}}